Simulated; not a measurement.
{"formula": "Y3AuGe3", "space_group": "C2/m", "property": "optical response and colour of a metal", "method": {"name": "r²SCAN", "program": "dft", "known_error": "In our tests on 21 metals, its reflectance near 633 nm missed the measured one by 4 percentage points in the median, but by 19 to 28 in copper, TiN and AuAl₂, and in an earlier test by 38 in VN."}, "notes": ["The spectrum is that of independent particles, without local fields or spin–orbit coupling. The free electrons' damping isn't calculated, but taken as 0.1 eV. The transitions between bands are smeared by 0.1 eV, and their lifetimes, which would smooth peaks and dips, are left out.", "A reflectance is a flat surface's at normal incidence, and the colour is that of its mirror reflection in daylight. They and ε are means over polarisations. The film is free-standing and has that mean ε, and the sunlight is AM1.5G. The sphere is far smaller than the wavelength, and a value for a range is a mean over photon energy. The dip is the lowest clear local minimum from 390 to 750 nm, and its place is only rough.", "The lowest plasmon is taken as the first energy at which ε₁ rises through zero with an ε₂ under 2, or under 5 if that zero is sharp. The strongest peak of energy loss can lie far higher. Over 8 eV ε₁ often grazes zero, so the plasmon can be many eV wide, and another zero could have counted. Its energy hasn't been tested against measurement."], "structure": {"cell": {"a": 10.714, "b": 4.328, "c": 14.02, "beta": 110.06}, "sites": [["Y", "4i", 0.0304, 0, 0.3772], ["Y", "4i", 0.1031, 0, 0.9256], ["Y", "4i", 0.2399, 0, 0.2224], ["Au", "4i", 0.2576, 0, 0.6129], ["Ge", "4i", 0.3726, 0, 0.4574], ["Ge", "4i", 0.379, 0, 0.925], ["Ge", "4i", 0.4783, 0, 0.7739]], "relaxed_in": "r²SCAN", "starting_structure": "a calculated one from the Alexandria database"}, "values": {"unscreened_plasma_energy_of_free_electrons_eV": 2.01, "least_unscreened_plasma_energy_over_polarisations_eV": 1.75, "polarisation_of_plasmon_and_onset": "in the direction in which the crystal conducts best", "lowest_plasmon_eV": 14.74, "interband_onset_eV": null, "reflectance_percent": {"450 nm": 48, "550 nm": 49, "633 nm": 46, "650 nm": 45}, "permittivity_at_633_nm": {"ε1": 8.7, "ε2": 17}, "dip_in_reflectance": {"wavelength_nm": 720, "reflectance_percent": 43}, "interband_ε2": {"0.5 eV": 64, "0.75 eV": 49, "1 eV": 26, "1.25 eV": 17, "1.5 eV": 16, "2 eV": 17, "3 eV": 15, "5 eV": 8.5}, "colour_CIELAB": {"L*": 75, "a*": -2, "b*": 0, "C*": 2}, "sunlight_absorbed_by_an_opaque_piece_percent": 49, "daylight_through_a_10_nm_film_percent": 25, "width_of_hyperbolic_range_eV": 0.0, "absorption_of_a_small_sphere_in_water_um2_per_um3": {"400 to 700 nm": 13, "700 to 1350 nm": 6.6}, "mean_interband_ε2_from_800_to_2500_nm": 33}, "ground_state": {"method": "r²SCAN", "program": "dft", "energy_above_hull_meV_per_atom": 31, "magnetic_order": "none"}, "notes_on_the_results": {"notes": ["The free electrons' plasma energy is 2.01 eV (2.4 at 10° from c, 1.8 at 30° from a and 1.7 along b). The plasmon is given for light polarised in the direction in which the crystal conducts best. That polarisation's ε₁ first rises through zero at 0.20 eV, but with an ε₂ of 171 that is too damped to count as a plasmon. The lowest zero that is sharp, or has little loss, is the plasmon at 14.74 eV.", "Up to 8 eV, the mean ε₂ of the transitions between bands has a local peak of 19 at 2.2 eV. For light polarised in the direction in which the crystal conducts best, the ε₂ of the transitions between bands is already over 1 at 0.3 eV, the lowest energy that is looked at, so no onset is given. A clear window, in which it stays under 1 just above the plasmon, is looked for only where the plasmon lies under 5 eV.", "At 633 nm, depending on the polarisation, the reflectance runs from 42 to 50%, a contrast of 8 points.", "The absorption of a small sphere of it in water has no strong, clear peak between 0.5 and 5 eV, but rises to 58 μm² per μm³ by 5 eV. The sphere's plasmon needs ε₁ near −3.5 and a small ε₂.", "From 2.55 eV to 3.91 eV, ε₁ is negative for one polarisation and positive for another, and that is the widest of several such stretches. But to count as hyperbolic it has to be larger in size than ε₂ in both, and no such range is 0.05 eV wide. Within that stretch it comes nearest at 3.28 eV, where ε is −1.5 + 13i at 9° from a and 2.7 + 16i along b."]}, "run_times": {"this_property": ["r²SCAN single point with independent-particle optics (14 atoms, 225 k-points, 212 bands, k·p interpolation between the k-points): 1.9 min on 16 vCPUs (AMD EPYC)."]}}